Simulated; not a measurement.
{"formula": "Zr3Pd2CuAl3", "space_group": "P-62m", "property": "orbital make-up of the electronic states", "method": {"name": "r²SCAN, with Löwdin's projections of the states", "program": "our DFT code", "known_error": "In our tests on 61 crystals, our DFT code and VASP agreed within 0.05 eV on a centre and 1 point on a share nine times in ten, but another choice of orbitals often changes a share by 10 to 60% of itself, and typically moves a centre by 0.1 eV, or by 0.3 for an early metal's d and 0.7 for a metal's p."}, "notes": ["Our DFT code projects the states on free atoms' orbitals, made orthogonal by Löwdin's method, and our own script averages over energy, so counts and shares are approximate.", "A shell's centre is the mean energy of the middle 80% of its filled states, over all its element's atoms, and its marks are the means around their 10% and 90% points. Its count includes its share of the bonds, so a formally empty shell has one too.", "Energies are from the Fermi level, and states are counted down to −12 eV, or −17 for Zr 4d and Al 3p. A shell may have gaps between its marks, so its centre is a mean and needn't be a level. Weight in a distant band can pull a mark far out, and the centre too.", "Densities of states are of both spins, and are converged to about 5%, except beside narrow peaks and in dips. Those at the Fermi level are averaged over about 0.1 eV, so beside a steep edge they take in its tail.", "The rest of the states lies in shells that aren't named, such as most elements' outer s, or in no orbital, as between the atoms. Most metals' empty p shells aren't projected on, so their neighbours' counts and shares take in part of that weight."], "structure": {"cell": {"a": 7.084, "c": 3.586}, "sites": [["Zr", "3f", 0.3996, 0, 0], ["Pd", "2d", "1/3", "2/3", 0.5], ["Cu", "1a", 0, 0, 0], ["Al", "3g", 0.7537, 0, 0.5]], "relaxed_in": "r²SCAN", "starting_structure": "a calculated one from the Alexandria database"}, "values": {"filled_shells": {"Zr 4d": {"electrons_per_atom": 3.0, "centre_eV": -2.47, "lower_mark_eV": -5.3, "upper_mark_eV": -0.4}, "Pd 4d": {"electrons_per_atom": 9.1, "centre_eV": -4.19, "lower_mark_eV": -5.0, "upper_mark_eV": -2.8}, "Cu 3d": {"electrons_per_atom": 9.7, "centre_eV": -4.17, "lower_mark_eV": -5.0, "upper_mark_eV": -3.3}, "Al 3p": {"electrons_per_atom": 2.5, "centre_eV": -3.04, "lower_mark_eV": -6.3, "upper_mark_eV": -0.8}}, "states_at_the_fermi_level_per_eV_per_atom": 0.49, "mean_states_per_eV_per_atom_in_ranges_from_the_fermi_level": {"−1.5 to 0 eV": 0.53, "−0.3 to 0 eV": 0.4, "0 to 0.3 eV": 0.44, "0 to 1.5 eV": 0.68}, "shares_at_the_fermi_level_percent": {"Zr 4d": 61, "Al 3p": 14, "Pd 4d": 11, "Cu 3d": 2, "the rest": 12}, "states_at_the_fermi_level_per_eV_per_atom_of_its_element": {"Zr 4d": 0.9, "Pd 4d": 0.24, "Cu 3d": 0.11, "Al 3p": 0.21}}, "ground_state": {"method": "r²SCAN", "program": "our DFT code", "energy_above_hull_meV_per_atom": 35, "magnetic_order": "none"}, "notes_on_the_results": {"notes": ["Within 1.5 eV of the Fermi level the density of states, per eV and atom and averaged over about 0.1 eV, is highest (1.05) at +0.65 eV. It stays above half of that from +0.28 to +0.88 eV. Within 1.5 eV of the Fermi level it is lowest (0.33) at −0.25 eV."]}, "run_times": {"this_property": ["Our DFT code, r²SCAN single point with density of states (9 atoms, 360 k-points, 2,178-point k-mesh for the density of states): 17 s on 16 vCPUs (AMD EPYC)."]}}